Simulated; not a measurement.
{"formula": "Sr3Pd2Cu4", "space_group": "C2/m", "property": "orbital make-up of the electronic states", "method": {"name": "r²SCAN, with Löwdin's projections of the states", "program": "our DFT code", "known_error": "In our tests on 61 crystals, our DFT code and VASP agreed within 0.05 eV on a centre and 1 point on a share nine times in ten, but another choice of orbitals often changes a share by 10 to 60% of itself, and typically moves a centre by 0.1 eV, or by 0.3 for an early metal's d and 0.7 for a metal's p."}, "notes": ["Our DFT code projects the states on free atoms' orbitals, made orthogonal by Löwdin's method, and our own script averages over energy, so counts and shares are approximate.", "A shell's centre is the mean energy of the middle 80% of its filled states, over all its element's atoms, and its marks are the means around their 10% and 90% points. Its count includes its share of the bonds, so a formally empty shell has one too.", "Energies are from the Fermi level, and states are counted down to −12 eV. A shell may have gaps between its marks, so its centre is a mean and needn't be a level. Weight in a distant band can pull a mark far out, and the centre too.", "Densities of states are of both spins, and are converged to about 5%, except beside narrow peaks and in dips. Those at the Fermi level are averaged over about 0.1 eV, so beside a steep edge they take in its tail.", "The empty d shell of Sr is projected on for the shares, and not for the counts.", "The d shell of Sr is wide enough to take in part of the neighbours' states, so its weight at the Fermi level can be too high."], "caution": "Some of these results are doubtful; see the notes after them.", "values": {"filled_shells": {"Pd 4d": {"electrons_per_atom": 9.7, "centre_eV": -2.76, "lower_mark_eV": -3.8, "upper_mark_eV": -1.6}, "Cu 3d": {"electrons_per_atom": 9.9, "centre_eV": -2.72, "lower_mark_eV": -3.5, "upper_mark_eV": -1.8}}, "states_at_the_fermi_level_per_eV_per_atom": 0.37, "mean_states_per_eV_per_atom_in_ranges_from_the_fermi_level": {"−1.5 to 0 eV": 0.38, "−0.3 to 0 eV": 0.36, "0 to 0.3 eV": 0.33, "0 to 1.5 eV": 0.46}, "shares_at_the_fermi_level_percent": {"Sr 4d": 35, "Cu 3d": 11, "Pd 4d": 11, "the rest": 43}, "states_at_the_fermi_level_per_eV_per_atom_of_its_element": {"Sr 4d": 0.39, "Pd 4d": 0.18, "Cu 3d": 0.094}}, "structure": {"cell": {"a": 11.266, "b": 4.272, "c": 8.558, "beta": 101.99}, "sites": [["Sr", "2a", 0, 0, 0], ["Sr", "4i", 0.3314, 0, 0.3363], ["Pd", "4i", 0.3896, 0, 0.7258], ["Cu", "4i", 0.0514, 0, 0.3911], ["Cu", "4i", 0.2755, 0, 0.9488]], "relaxed_in": "r²SCAN", "starting_structure": "a calculated one from the Alexandria database"}, "ground_state": {"method": "r²SCAN", "program": "our DFT code", "energy_above_hull_meV_per_atom": 46, "magnetic_order": "none"}, "notes_on_the_results": {"notes": ["Within 1.5 eV of the Fermi level the density of states, per eV and atom and averaged over about 0.1 eV, is highest (0.90) at the lower end of that range. Within 1.5 eV of the Fermi level it is lowest (0.17) at −1.20 eV.", "The rest of the states lies in shells that aren't named, such as most elements' outer s, or in no orbital, as between the atoms. At the Fermi level it is so large that the named shells are a poor description. Most metals' empty p shells aren't projected on, so their neighbours' counts and shares take in part of that weight."]}, "run_times": {"this_property": ["Our DFT code, r²SCAN single point with density of states, 2 runs (9 atoms, 405 k-points, 2,312-point k-mesh for the density of states): 56 to 57 s each on 16 vCPUs (AMD EPYC).", "Of these, the runs added for the analysis of the shells (methods run: r²SCAN) used 15 vCPU-minutes.", "Of these, the runs added for the analysis of the Fermi level (methods run: r²SCAN) used 15 vCPU-minutes.", "A calculation may also rest on runs that weren't added for it."]}}